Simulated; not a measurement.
{"formula": "Nb2Co", "space_group": "I4/mcm", "property": "relaxed structure and formation energy", "method": {"name": "r²SCAN", "program": "dft", "known_error": "On alloys and other crystals with few anions or none in our tests, it missed measured formation enthalpies by 0.05 eV per atom and volumes by 1.5% on average. Its competing phases and elements may have used one too. Put on one zero, their energies agreed within 0.13 meV per atom in nine of ten, but about one magnetic run in fifty ended in another state."}, "notes": ["A learned potential took the relaxation's first steps, and DFT finished it. No distortion of lower symmetry was looked for, except any that an order of spins or orbitals brings, so the crystal may be unstable against one.", "The hull is built from a list of measured and predicted phases of these elements, in the same method. Most of those were relaxed by a learned potential and then loosely by DFT, which in a few left the potential's cell as it was.", "In our tests the cohesive energies of 22 transition metals missed by 0.4 eV per atom on average, and a compound carries its elements' errors in proportion.", "The states at the Fermi level are averaged over about 0.1 eV.", "The formation energy is relative to bcc Nb and ferromagnetic fcc Co (lower in r²SCAN than its usual form).", "Our list of phases has no other structure of this formula, so none was compared.", "r²SCAN puts the magnetic metals Cr, Fe and Co too low in energy beside many of their compounds, so one that has been made can seem unstable, most of all where that element is among its competing phases. In our tests, the formation energies of CoSb, Co₂P, Zr₂Co, HfCo₂, FeGe, FeSi and Cr₃Si lay about 0.1 to 0.2 eV per atom above measured ones, but those of Pt's alloys with Cr or Fe (CrPt₃, FePt, FePt₃ and Fe₃Pt) lay about as far below."], "structure": {"cell": {"a": 6.078, "c": 5.002}, "sites": [["Nb", "8h", 0.1603, 0.6603, 0], ["Co", "4a", 0, 0, 0.25]], "relaxed_in": "r²SCAN", "before_relaxation": {"source": "a calculated one, made by putting other elements into a structure from the Materials Project or the Crystallography Open Database and relaxing it with the learned potential PET-OMat", "space_group": "I4/mcm", "cell": {"a": 6.156, "c": 4.968}, "sites": [["Nb", "8h", 0.1598, 0.6598, 0], ["Co", "4a", 0, 0, 0.25]]}}, "values": {"formation_energy_eV_per_atom": -0.094, "energy_above_hull_meV_per_atom": 0, "cohesive_energy_eV_per_atom": 5.96, "band_gap_eV": 0.0, "states_at_fermi_level_per_eV_per_atom": 0.83, "unenhanced_sommerfeld_coefficient_mJ_per_K2_per_mol_of_atoms": 1.95, "density_g_per_cm3": 8.8, "volume_Å3_per_atom": 15.4, "magnetic_order": "none", "dimensions_of_bonding": 3, "is_polar": false, "nearest_neighbours_Å": {"Co–Co": 2.5, "Nb–Co": 2.6}, "neighbours": {"Nb": "4 Co at 2.60 Å and 11 Nb at 2.76 to 3.23 Å", "Co": "2 Co at 2.50 Å and 8 Nb at 2.60 Å"}, "lowest_mixture_of_other_formulas": [{"formula": "NbCo", "space_group": "Pm-3m", "share_of_atoms": 0.667, "formation_energy_eV_per_atom": -0.127, "structure_is_from": "the Materials Project"}, {"formula": "Nb", "share_of_atoms": 0.333}], "energy_above_that_mixture_meV_per_atom": -9}, "notes_on_the_results": {"notes": ["The relaxed crystal is itself among the listed phases, one built by analogy with a form of Ta₂Co.", "No lower state came from starting with parallel or opposed spins."]}, "run_times": {"relaxation_and_ground_state": ["r²SCAN single point, 11 runs: from 4 s (6 atoms, 7×7×7 k-mesh, light settings) to 19 s (12 atoms, 180 k-points, spin-polarised, light settings) on 4 vCPUs (AMD EPYC), summing to 1.7 min.", "r²SCAN single point (12 atoms, 180 k-points, spin-polarised, light settings): 16 s on 16 vCPUs (AMD EPYC).", "r²SCAN relaxation (6 atoms, 8×8×8 k-mesh, 5 steps): 7 s on 4 vCPUs (AMD EPYC).", "r²SCAN single point with band energies (6 atoms, 8×8×8 k-mesh, bands at 216 k-points): 11 s on 4 vCPUs (AMD EPYC 9R14).", "Together these used 12 vCPU-minutes."]}}